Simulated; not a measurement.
{"formula": "GdGa", "space_group": "Cmcm", "property": "Mössbauer parameters", "of": {"nucleus": "155Gd"}, "method": {"name": "r²SCAN", "program": "dft", "known_error": "In our tests its isomer shifts missed 17 measured ones by 0.02 mm/s on average, of a range of 0.7."}, "notes": ["The parameters are for atoms at rest. Velocities are for the γ ray of 86.5 keV. The coupling is eQVzz, for the ground level's tabulated quadrupole moment Q of +1270 mb (Stone, IAEA, INDC(NDS)-0833, 2021).", "The isomer shift is against a source in SmPd₃, from the density at the nucleus by a straight line that is fitted to the measured shifts of 17 sites. Thirteen of those sites are in closely related silicides, and none is in an oxide. In our tests on three metals, Vzz was 0.4 to 1.6 times the measured one.", "Spin–orbit coupling is left out, which can move the gradients at and beside Gd. In our tests it moved some heavy elements' by next to nothing, and Bi's in Bi₂Se₃ by over half.", "The gradients are those of the magnetic state, whose order, uneven filling of the orbitals or slight distortion can give a site a gradient or an asymmetry that the structure's symmetry forbids.", "The remaining notes are on the crystal's structure and ground state.", "r²SCAN can choose the wrong magnetic order in a metal."], "caution": "The crystal's structure or ground state is in some doubt; see the notes after the results.", "structure": {"cell": {"a": 4.252, "b": 11.096, "c": 4.137}, "sites": [["Gd", "4c", 0, 0.1442, 0.25], ["Ga", "4c", 0, 0.4304, 0.25]], "relaxed_in": "r²SCAN", "starting_structure": "a calculated one from the Materials Project"}, "values": {"sites": {"Gd": {"isomer_shift_mm_per_s": 0.4, "quadrupole_coupling_mm_per_s": 1.09, "Vzz_1e21_V_per_m2": 2.49, "asymmetry": 0.6, "Vzz_axis": "along a"}}}, "ground_state": {"method": "r²SCAN", "program": "dft", "energy_above_hull_meV_per_atom": 0, "magnetic_order": "ferromagnetic"}, "notes_on_the_results": {"notes": ["No hyperfine field is given, since in our tests at Eu and Gd its contact part was 3 to 8 times the whole measured field.", "The remaining notes are on the crystal's structure and ground state.", "Learned potentials relaxed some other structures of this formula and put them higher, and DFT didn't calculate them, so one may still be lower."]}, "run_times": {"this_property": ["r²SCAN single point with electric field gradients, 2 runs (4 atoms, spin-polarised): 70 s (4,000 k-points) and 2.1 min (10,752 k-points) on 16 vCPUs (AMD EPYC)."]}}